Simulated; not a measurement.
{"formula": "C15H17N5S2", "space_group": "P-1", "property": "spin–orbit splittings at the band edges", "method": {"name": "r²SCAN with spin–orbit coupling", "program": "dft", "known_error": "In our tests on 11 semiconductors with no atom heavier than tellurium, r²SCAN's split-off energies were typically 5% under the measured ones (in Carrier and Wei, arXiv:cond-mat/0403409), while its gaps are usually too narrow, and its spin splittings have had only one test against measurement (Sakano et al., arXiv:1205.3005)."}, "notes": ["The bands, and so the gap, were made self-consistent with spin–orbit coupling, with no atom moved.", "The crystal has an inversion, which with time reversal keeps every level twofold, so no band's spins are split.", "Coordinates of k are in the reciprocal axes of the conventional cell.", "The remaining notes are on the crystal's structure and ground state.", "In a crystal of molecules, the gap in r²SCAN+rVV10 was typically 35 to 45% narrower than by G₀W₀ in our tests."], "values": {"r²SCAN_gap_without_the_coupling_eV": 2.19, "r²SCAN_gap_with_the_coupling_eV": 2.19, "valence_top_at": "near k = (0.42, 0.58, 0.33)", "conduction_bottom_at": "near k = (0.25, 0, 0.17)", "valence_spin_splitting_meV": 0, "valence_spin_splitting_coefficient_α_eV_Å": 0, "conduction_spin_splitting_meV": 0, "conduction_spin_splitting_coefficient_α_eV_Å": 0}, "structure": {"cell": {"a": 7.6, "b": 8.24, "c": 13.8, "alpha": 73.65, "beta": 81.55, "gamma": 63.84}, "sites": [["C", "2i", 0.0153, 0.2291, 0.475], ["C", "2i", 0.0233, 0.279, 0.7254], ["C", "2i", 0.0399, 0.6962, 0.3766], ["C", "2i", 0.1231, 0.1343, 0.3938], ["C", "2i", 0.1788, 0.227, 0.9418], ["C", "2i", 0.2109, 0.5623, 0.4225], ["C", "2i", 0.2605, 0.3236, 0.0785], ["C", "2i", 0.3139, 0.858, 0.063], ["C", "2i", 0.3143, 1.0022, 0.0992], ["C", "2i", 0.3793, 0.7063, 0.7224], ["C", "2i", 0.3703, 0.6796, 0.1238], ["C", "2i", 0.3769, 0.4231, 0.3822], ["C", "2i", 0.3756, 0.9564, 0.1989], ["C", "2i", 0.4242, 0.639, 0.2228], ["C", "2i", 0.4279, 0.7781, 0.2597], ["H", "2i", 0.0132, 0.1559, 0.7778], ["H", "2i", 0.0302, 0.1059, 0.3537], ["H", "2i", 0.0355, 0.2219, 0.9481], ["H", "2i", 0.0649, 0.5998, 0.2442], ["H", "2i", 0.1766, 0.2568, 0.721], ["H", "2i", 0.1509, 0.3557, 0.14], ["H", "2i", 0.1632, 0.3669, 0.9024], ["H", "2i", 0.2473, 0.0051, 0.4255], ["H", "2i", 0.1805, 0.2235, 0.3375], ["H", "2i", 0.2272, 0.4488, 0.0172], ["H", "2i", 0.2769, 0.1323, 0.8959], ["H", "2i", 0.2705, 0.8847, -0.0132], ["H", "2i", 0.2871, 0.9678, 0.6125], ["H", "2i", 0.3703, 0.571, 0.0943], ["H", "2i", 0.3825, 0.0611, 0.229], ["H", "2i", 0.4055, 0.2835, 0.1063], ["H", "2i", 0.4709, 0.7474, 0.3367], ["N", "2i", 0.0836, 0.1879, 0.5647], ["N", "2i", 0.2599, 0.1784, 0.0398], ["N", "2i", 0.3886, 0.8296, 0.6353], ["N", "2i", 0.466, 0.2475, 0.4299], ["N", "2i", 0.4658, 0.4594, 0.2886], ["S", "2i", 0.2162, 0.7448, 0.8183], ["S", "2i", 0.2115, 0.5847, 0.5431]], "relaxed_in": "r²SCAN+rVV10", "starting_structure": "a measured one from the Crystallography Open Database"}, "ground_state": {"method": "r²SCAN+rVV10", "program": "dft", "energy_above_hull_meV_per_atom": 202, "magnetic_order": "none"}, "notes_on_the_results": {"notes": ["Without the coupling, neither edge is a threefold level that lies clear of the other bands, so no split-off energy is given."]}, "run_times": {"this_property": ["r²SCAN single point, 2 runs (78 atoms): 13 s (18 k-points) and 21 s (75 k-points) on 16 vCPUs.", "r²SCAN single point with band energies, 2 runs (78 atoms, 18 k-points): 44 s (bands at 68 k-points) and 50 s (bands at 66 k-points) on 16 vCPUs (Intel Xeon).", "r²SCAN+SOC single point with band energies (78 atoms, 18 k-points, with a search for the band edges over many further k-points): 27 s on 16 vCPUs (AMD EPYC).", "Together these used 41 vCPU-minutes."]}}